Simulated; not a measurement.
{"formula": "SiC", "space_group": "R3m", "property": "point defect", "of": {"defect": "Al on C's site", "site": ["C", "3a", 0, 0, 0.0278]}, "method": {"name": "HSE06 supercell at one k-point, with the atoms held where r²SCAN left them after a search in PBEsol, and corrected for its size", "program": "VASP 6.6.1, with our DFT code for the band gap and the permittivities, and pydefect 0.10.1 for the correction", "known_error": "Only two deep acceptors' levels were checked, which were 0.06 and 0.13 eV deeper than measured."}, "notes": ["The remaining notes are on the crystal's structure and ground state.", "The gap in r²SCAN is typically 20 to 30% too narrow, by our tests."], "caution": "Some of these results are doubtful; see the notes after them.", "values": {"host_band_gap_eV": 2.92, "stable_charges": null, "transition_levels": [{"charges": "+3/+1", "above_valence_band_eV": 0.85, "below_conduction_band_eV": 2.07}, {"charges": "+1/-1", "above_valence_band_eV": null, "below_conduction_band_eV": null}]}, "structure": {"cell": {"a": 3.078, "c": 68.004}, "sites": [["Si", "3a", 0, 0, 0], ["Si", "3a", 0, 0, 0.0741], ["Si", "3a", 0, 0, 0.1482], ["Si", "3a", 0, 0, 0.2223], ["Si", "3a", 0, 0, 0.2963], ["Si", "3a", 0, 0, 0.4445], ["Si", "3a", 0, 0, 0.5926], ["Si", "3a", 0, 0, 0.7037], ["Si", "3a", 0, 0, 0.8519], ["C", "3a", 0, 0, 0.0278], ["C", "3a", 0, 0, 0.1019], ["C", "3a", 0, 0, 0.1759], ["C", "3a", 0, 0, 0.25], ["C", "3a", 0, 0, 0.3241], ["C", "3a", 0, 0, 0.4723], ["C", "3a", 0, 0, 0.6205], ["C", "3a", 0, 0, 0.7316], ["C", "3a", 0, 0, 0.8797]], "relaxed_in": "r²SCAN", "starting_structure": "a measured one from the Crystallography Open Database"}, "ground_state": {"method": "r²SCAN", "program": "our DFT code", "energy_above_hull_meV_per_atom": 0, "magnetic_order": "none"}, "notes_on_the_results": {"notes": ["Charges from +3 to −1 were calculated, in a supercell of 162 atoms whose images lie 9.2 Å apart. There, at one mean-value k-point, away from Γ, VASP relaxed 20 defect structures with PBEsol, and then, with r²SCAN, the best at each charge that the defect held. A relaxation stops, often at its first step in the second functional, once it is predicted to gain under 4 meV more in the first or 8 meV in the second, and that gain is counted. One that runs out of steps may have up to 50 meV left. The size correction (after Kumagai and Oba) uses a static permittivity of 9.8 to 10.3 by axis. Of three sites it is on the one that is lowest at a charge of −1, by 0.09 and 0.10 eV in PBEsol. Its other charges were started only there, and on another site its levels may differ. Of the nine sites that C has, only three were calculated.", "VASP then ran HSE06 on four of the defect's structures and on the perfect cell, with the atoms held. Those are the states that were stable in r²SCAN or might become so, and the hybrid hasn't tested any other charge. The valence-band top is the perfect cell's highest level, moved by r²SCAN's step from its k-point to the true top, and the gap of 2.9 eV is HSE06's by our DFT code.", "As the Fermi level rises through the gap, the defect's charge seems to go from +3 to +1, then −1. (+3/+1) lies 0.85 eV above the valence-band top and 2.07 eV below the conduction-band bottom. It takes more than one electron at once, but there the charge +2 lies 0.03 eV higher, so near that a negative U isn't shown. (+1/−1) isn't settled: at a charge of 0, a further electron may well be held like the one before it, but this method can't show by how much. Whatever that state's energy, the charges +1 and −1 cross 1.78 eV above the valence-band top and 1.13 eV below the conduction-band bottom, so the donor level is at least that deep. The charge of −1 may not be stable at all, since the state at a charge of 0 may lie lower.", "Counting from the valence-band top, the study from r²SCAN's energies, in the same gap, has (+3/+1) at 0.97 eV; (+1/−1) unsettled at 1.86 eV.", "At a charge of −1, it has 4 Si at 2.15 Å, where C had 4 Si at 1.89 Å. At a charge of +1, with two unpaired electrons and 53% of the atoms' spin on one Al and three Si, it has 4 Si at 2.18 to 2.25 Å, where C had 4 Si at 1.89 Å. At a charge of +3, with two unpaired electrons and 54% of the atoms' spin on three Si and one Al, it has 3 C at 2.06 to 2.09 Å and 3 Si at 2.27 Å, where C had 4 Si at 1.89 Å (of which 1 Si is now 3.41 Å away), and lies 1.4 Å off the site.", "No charge more positive than +3 was calculated, though it may reach one, so a level may be missing. Each charge's spin was chosen at a k-point that splits degenerate levels, and in PBEsol unless another came close there, so a higher one may be the true one. Only the nearest neighbours are listed, so longer bonds may be left out.", "In r²SCAN another spin lay about as low at a charge of +3 and +1. The hybrid wasn't run with that spin, so such a charge may be more stable than it seems here.", "HSE06 often makes so wide a gap too narrow, by a few tenths of an eV or, in the widest, by over 2 eV, so levels may lie further from one edge or both than is given, and one just inside the true gap may be missed."]}, "run_times": {"this_property": ["Our DFT code, r²SCAN single point (18 atoms, 64 k-points): 4 s on 4 vCPUs (Intel Xeon 6975P-C).", "Our DFT code, HSE06 single point with band energies (18 atoms, 64 k-points, bands at 2 k-points): 58 s on 16 vCPUs (Intel Xeon).", "Our DFT code, r²SCAN single point with band energies (18 atoms, 100 k-points, bands at 4 k-points): 8 s on 4 vCPUs (AMD EPYC).", "Our DFT code, r²SCAN DFPT Γ-point phonons, permittivity and Born charges with their ground state (18 atoms, 64 k-points, further k-points of its own for the field's response): 91 s on 4 vCPUs (Intel Xeon 6975P-C).", "pydefect, finite-size charge corrections, 34 runs: 2 to 6 s each on 4 vCPUs, summing to 2.1 min.", "Its runs, timed or not, include those on the perfect crystal, and the semilocal search for the defect's structures."]}}